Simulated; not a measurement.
{"formula": "Cu2As2O7", "space_group": "C2/m", "property": "magnetic ordering temperature, exchange couplings and magnons", "method": {"name": "r²SCAN+U (U = 3 eV on Cu) fit to collinear orders' energies, with a classical Monte Carlo", "program": "The DFT code and UppASD 6.0.2", "known_error": "Our tests had too few crystals with such spins to give its error."}, "notes": ["The couplings are from the energies of collinear orders, with the relaxed crystal held. 20 runs were made, in cells of up to 22 atoms. The k-meshes have 36 to 72 points.", "The magnons are from linear spin-wave theory without anisotropy.", "Without a U, this fit gave KCuF₃ five times its measured temperature, so with spins on Cu its temperatures may be far too high.", "The Curie–Weiss temperature is much rougher than an ordering temperature, and can have the wrong sign where couplings compete.", "A coupling's neighbours are the number of such pairs that an atom of its first site has, on average.", "With the same couplings, quantum spins S would have mean-field and Curie–Weiss temperatures (S + 1)/S times as large as these classical ones.", "With a U the couplings and magnons may still be too strong. Classical spins order too low, which can hide that in the temperature.", "The remaining notes are on the crystal's structure and ground state.", "A crystal with this formula and space group has been made, but this one began from another, predicted structure, and needn't have the same arrangement of atoms.", "In our tests on ten oxides and oxychlorides of divalent Cu, the gap in r²SCAN with a U missed measured ones by 0.4 eV on average, and was from 1.0 too narrow to 0.4 too wide.", "r²SCAN+U can choose the wrong magnetic order, or give one to a crystal that really has none."], "caution": "The crystal's structure or ground state is in some doubt; see the notes after the results.", "structure": {"cell": {"a": 6.167, "b": 8.682, "c": 4.834, "beta": 96.44}, "sites": [["Cu", "4g", 0, 0.3101, 0], ["As", "4i", 0.2567, 0, 0.3959], ["O", "2c", 0, 0, 0.5], ["O", "4i", 0.4038, 0, 0.7173], ["O", "8j", 0.2496, 0.1675, 0.2138]], "relaxed_in": "r²SCAN+U (U = 3 eV on Cu)", "starting_structure": "a calculated one from the Alexandria database"}, "values": {"neel_temperature_K": 33, "mean_field_temperature_K": 56, "curie_weiss_temperature_K": -52, "model_keeps_the_order": true, "magnon_bandwidth_meV": 29, "fastest_magnon_speed_km_per_s": 11, "slowest_magnon_speed_km_per_s": 5.7, "mean_spins_with_what_they_induce_μB": {"Cu": 1.0}, "chief_couplings": [{"pair": "Cu–Cu", "distance_Å": 3.26, "neighbours": 2, "spins": "opposed", "J_meV": -4.92}, {"pair": "Cu–Cu", "distance_Å": 3.3, "neighbours": 1, "spins": "opposed", "J_meV": -3.14}, {"pair": "Cu–Cu", "distance_Å": 4.83, "neighbours": 2, "spins": "parallel", "J_meV": 0.07}, {"pair": "Cu–Cu", "distance_Å": 5.32, "neighbours": 4, "spins": "parallel", "J_meV": 0.06}, {"pair": "Cu–Cu", "distance_Å": 5.39, "neighbours": 1, "spins": "opposed", "J_meV": -0.11}, {"pair": "Cu–Cu", "distance_Å": 5.53, "neighbours": 2, "spins": "opposed", "J_meV": 0.04}, {"pair": "Cu–Cu", "distance_Å": 5.85, "neighbours": 2, "spins": "opposed", "J_meV": -0.09}, {"pair": "Cu–Cu", "distance_Å": 6.17, "neighbours": 2, "spins": "parallel", "J_meV": -0.03}, {"pair": "Cu–Cu", "distance_Å": 6.96, "neighbours": 4, "spins": "parallel", "J_meV": 0.04}, {"pair": "Cu–Cu", "distance_Å": 7.24, "neighbours": 2, "spins": "opposed", "J_meV": -0.36}]}, "measured": ["Measured on Cu2As2O7 (C2/c): Néel temperature 10 K (roughly, from the magnetic susceptibility, on a single crystal)."], "ground_state": {"method": "r²SCAN+U", "program": "dft", "energy_above_hull_meV_per_atom": 55, "magnetic_order": "antiferromagnetic"}, "notes_on_the_results": {"notes": ["They are fitted to E = −Σ J e·e over pairs of unit vectors, so a positive J favours parallel spins. There are 11 couplings, out to 7.4 Å, which take in those of longer bonds. Of the couplings, 1 is too small to tell from none, and taken as none. The fit has no separate term for 2 bonds within that reach, the shortest at 6.11 Å, so their couplings are either missing or taken in by others. The fit misses the energies by 0.03 meV per spin, where those energies span 14 meV per spin.", "All of one atom's couplings add up to: Cu +14.4 meV. In such a sum each counts as positive where it favours this order. In the model, parallel spins lie 14 meV per spin above this order, with the structure held.", "In the model this order is stable against every small turn, so no spiral, canting or other order lies lower.", "The remaining notes are on the crystal's structure and ground state.", "Started from a learned potential's guess instead, DFT relaxes the crystal into another form, with space group C2/m and 12.26 Å³ per atom, which is 41 meV per atom lower.", "Another structure of this formula, a measured one (COD 4505377) in space group C2/c, lies 52 meV per atom below the crystal."]}, "run_times": {"this_property": ["r²SCAN+U single point, 13 runs (spin-polarised): from 8 s (11 atoms, 72 k-points) to 60 s (22 atoms, 36 k-points) on 4 vCPUs, summing to 5.0 min.", "r²SCAN+U single point, 7 runs (22 atoms, spin-polarised): from 10 s (40 k-points) to 22 s (45 k-points) on 16 vCPUs, summing to 1.7 min.", "UppASD, classical Heisenberg Monte Carlo temperature scan with the model's ground state and spin waves (2 spins and 22 couplings per cell, supercells of some thousands of spins): 20 s on 16 vCPUs (AMD EPYC).", "Together these used 52 vCPU-minutes."]}}